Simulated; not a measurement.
{"material": "amorphous Zn₄₁In₃₈Sn₂₁ oxide", "nominal_atomic_percent": {"In": 15.83, "O": 58.33, "Sn": 8.75, "Zn": 17.08}, "how_its_cells_were_made": "The learned potential PET-MAD-S 1.6 cooled 6 melts of about 101 atoms (starting temperature 3400 to 3800 K) at 75 to 83 K/ps, with its pressure corrected to DFT's, to 45% of their starting temperature, and then to 300 K in a few ps. VASP, in r²SCAN+rVV10 without spin, then relaxed each glass's atoms and volume at 0 K. Springs kept the hot anions from pairing. So fast a quench leaves more disorder than a real glass has, and the composition may really crystallise or unmix.", "cell": "Number 5 of 6. One cell's values scatter about the glass's.", "atoms_in_the_cell": {"In": 16, "O": 57, "Sn": 8, "Zn": 17}, "structure": {"method": "A learned potential's quench, last relaxed in r²SCAN+rVV10 by our DFT code.", "cubic_cell_side_angstrom": 10.667, "positions_angstrom": {"In": [[1.36, 1.61, 3.22], [10.09, 6.96, 8.33], [3.02, 5.96, 9.29], [0.03, 4.94, 3.58], [3.02, 6.9, 4.21], [9.21, 9.36, 10.26], [9.95, 1.55, 5.42], [7.43, 3.42, 3.76], [10.31, 8.88, 3.44], [8.12, 3.69, 8.36], [6.68, 7.15, 8.81], [5.07, 3.18, 9.41], [6.36, 0.36, 9.05], [4.61, 8.52, 6.7], [6.21, 1.48, 6.18], [1.9, 9.28, 8.89]], "O": [[2.72, 3.26, 3.11], [2.27, 7.65, 10.27], [1.38, 5.11, 10.61], [3.12, 3.32, 5.9], [4.18, 1.52, 8.24], [5.51, 2.55, 2.84], [3.44, 2.68, 0.16], [6.61, 7.68, 6.27], [8.43, 0.41, 9.37], [3.12, 0.45, 2.5], [6.93, 4.7, 2.1], [4.46, 5.43, 3.53], [6.79, 7.29, 2.87], [4.41, 1.2, 5.13], [6.96, 5.39, 7.57], [1.37, 8.45, 4.62], [4.64, 7.92, 1.51], [6.23, 10.21, 7.07], [1.24, 5.45, 8.04], [4.59, 7.57, 8.66], [6.88, 6.8, 0.28], [2.95, 9.94, 7.08], [7.8, 1.52, 4.76], [0.32, 10.36, 9.7], [0.92, 8.18, 7.49], [8.28, 2.06, 2.11], [10.54, 2.95, 4.02], [8.37, 8.33, 8.55], [1.87, 5.84, 2.38], [1.04, 2.48, 1.33], [4.45, 8.62, 4.54], [1.48, 0.92, 5.29], [9.89, 2.72, 9.77], [4.08, 5.17, 0.53], [1.38, 5.63, 5.01], [3.77, 6.45, 6.19], [3.17, 10.27, 10.28], [6.63, 2.3, 8.01], [5.79, 1.51, 0.06], [6.15, 10.27, 2.74], [9.94, 10.52, 6.76], [4.13, 4.59, 8.27], [9.47, 2.58, 7.15], [10.16, 0.31, 3.44], [1.45, 1.64, 8.12], [6.95, 4.02, 10.13], [9.64, 4.74, 1.58], [8.29, 9.33, 4.42], [8.45, 9.5, 1.56], [9.26, 5.26, 9.11], [10.03, 7.42, 10.45], [9.38, 7.22, 6.3], [0.91, 8.83, 1.73], [6.14, 9.28, 10.19], [5.95, 3.68, 5.42], [10.07, 6.93, 2.8], [8.56, 5.05, 4.46]], "Sn": [[6.55, 8.72, 1.4], [10.12, 1.13, 8.49], [2.44, 4.05, 1.28], [4.32, 3.41, 4.24], [0.81, 6.92, 1.04], [5.4, 5.99, 1.79], [8.09, 0.27, 3.09], [2.94, 1.4, 6.65]], "Zn": [[0.32, 4.19, 9.21], [2.28, 9.93, 1.27], [8.32, 6.1, 2.74], [6.89, 2.84, 1.0], [4.36, 10.38, 3.81], [8.33, 5.37, 0.21], [1.12, 9.74, 6.09], [7.86, 6.09, 5.94], [2.34, 4.91, 6.58], [0.53, 7.1, 5.82], [6.5, 8.35, 4.46], [9.84, 2.84, 1.08], [4.23, 8.57, 10.35], [8.33, 9.07, 6.61], [5.2, 5.17, 6.7], [2.66, 1.41, 9.63], [4.47, 1.47, 1.49]]}}, "density": {"method": "The volume that VASP's r²SCAN+rVV10 gave after the learned potential's quench.", "known_error": "It was 4% from the measured density (root mean square) in 45 oxide glasses and dense films.", "g_per_cm3": 6.58}, "thermal_conductivity": {"method": "Calculated by the harmonic theory of Allen and Feldman, in r²SCAN+rVV10 without spin, by our plane-wave PAW DFT code. That relaxed the cell's atoms again at its volume, to 0.003 eV/Å, and found its force constants by perturbation theory, at 500 eV and Γ. They were interpolated to 4×4×4 wavevectors, with the long-ranged forces of the Born charges. A mode's diffusivity sums its couplings to the others by the heat flux, and we gave that sum's delta function a Gaussian's standard deviation of 1 meV, which is four spacings of the lower half of the modes. The modes have Bose–Einstein statistics, and the structure is frozen at every temperature. Anharmonicity, the long free paths of sound waves, any electrons' heat and a film's interfaces are left out.", "known_error": "It usually reads low, and it failed its check on films. For about 55 bulk oxide glasses at room temperature, it gave a median 0.8 of the measured value, and 0.65 to 1.1 for eight in ten. About a quarter of those were measured as diffusivities, which we multiplied by our own heat capacities. For 19 oxide and nitride films the median was 0.8 too, but that range was 0.5 to 1.6, and it predicted the changes between one laboratory's films no better than assuming none. In–Zn and In–Ga–Zn oxides read 0.45 to 0.75, and no oxide of Hf or Zr could be checked. Other temperatures are nearly unchecked, and the cold values can be much lower still, as Si₃N₄'s was at 100 K.", "at_300_k_w_per_m_k": 0.81, "along_x_y_and_z_at_300_k_w_per_m_k": [0.821, 0.794, 0.815], "by_temperature_w_per_m_k": {"100 K": 0.458, "150 K": 0.601, "200 K": 0.699, "250 K": 0.765, "300 K": 0.81, "400 K": 0.864, "500 K": 0.893, "600 K": 0.91}}, "dielectric_response": {"method": "Perturbation theory in r²SCAN+rVV10 by our DFT code, on a shifted 2×2×2 mesh, with the ions' part from the harmonic modes at Γ. One soft mode can dominate that part in a cell.", "known_error": "These weren't themselves checked against measurements. In 356 oxide cells both constants were a median 2% above those of a method in VASP, whose static constant erred by about 25% against measured oxides. That one was 1.6 to 1.8 times too high for five of nine films with much La or Zr, and only 0.4 to 0.6 of the four highest measured constants, those of Nb₂O₅, SrTa₂O₆, LaLuO₃ and a bismuth borate.", "electronic_dielectric_constant": 4.47, "static_dielectric_constant": 15.8, "mean_born_charges_e": {"In": 3.3, "O": -2.14, "Sn": 4.02, "Zn": 2.17}}, "run_times": ["r²SCAN+rVV10 relaxation, perturbation theory with a field and Allen–Feldman sums in our DFT code (98 atoms): 632 s on 16 vCPUs (AMD EPYC)."]}